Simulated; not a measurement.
{"formula": "LaAu2Ga2", "space_group": "I4/mmm", "property": "optical response and colour of a metal", "method": {"name": "r²SCAN", "program": "dft", "known_error": "In our tests on 21 metals, its reflectance near 633 nm missed the measured one by 4 percentage points in the median, but by 19 to 28 in copper, TiN and AuAl₂, and in an earlier test by 38 in VN."}, "notes": ["The spectrum is that of independent particles, without local fields or spin–orbit coupling. The free electrons' damping isn't calculated, but taken as 0.1 eV. The transitions between bands are smeared by 0.1 eV, and their lifetimes, which would smooth peaks and dips, are left out.", "A reflectance is a flat surface's at normal incidence, and the colour is that of its mirror reflection in daylight. They and ε are means over polarisations. The film is free-standing and has that mean ε, and the sunlight is AM1.5G. The sphere is far smaller than the wavelength, and a value for a range is a mean over photon energy. The dip is the lowest clear local minimum from 390 to 750 nm, and its place is only rough.", "r²SCAN puts the filled d bands of Au too high, so any transitions from them begin too low, in a true metal by some tenths of an eV. r²SCAN misplaces the f levels of La, so the transitions from or to them are unreliable.", "The lowest plasmon is taken as the first energy at which ε₁ rises through zero with an ε₂ under 2, or under 5 if that zero is sharp. The strongest peak of energy loss can lie far higher. Over 8 eV ε₁ often grazes zero, so the plasmon can be many eV wide, and another zero could have counted. Its energy hasn't been tested against measurement."], "caution": "The crystal's structure or ground state is in some doubt; see the notes after the results.", "structure": {"cell": {"a": 4.415, "c": 10.823}, "sites": [["La", "2a", 0, 0, 0], ["Au", "4e", 0, 0, 0.3738], ["Ga", "4d", 0, 0.5, 0.25]], "relaxed_in": "r²SCAN", "starting_structure": "a calculated one from the Alexandria database"}, "values": {"unscreened_plasma_energy_of_free_electrons_eV": 5.4, "least_unscreened_plasma_energy_over_polarisations_eV": 4.12, "polarisation_of_plasmon_and_onset": "across c", "lowest_plasmon_eV": 13.1, "interband_onset_eV": null, "reflectance_percent": {"450 nm": 50, "550 nm": 57, "633 nm": 63, "650 nm": 65}, "permittivity_at_633_nm": {"ε1": -9.1, "ε2": 16}, "dip_in_reflectance": {"wavelength_nm": 400, "reflectance_percent": 45}, "interband_ε2": {"0.5 eV": 44, "0.75 eV": 33, "1 eV": 28, "1.25 eV": 29, "1.5 eV": 25, "2 eV": 16, "3 eV": 10, "5 eV": 6.1}, "plasmonic_quality_−ε1/ε2_at_633_nm": 0.56, "colour_CIELAB": {"L*": 81, "a*": 1, "b*": 7, "C*": 7}, "sunlight_absorbed_by_an_opaque_piece_percent": 37, "daylight_through_a_10_nm_film_percent": 30, "width_of_hyperbolic_range_eV": 0.0, "absorption_of_a_small_sphere_in_water_um2_per_um3": {"400 to 700 nm": 21, "700 to 1350 nm": 4.9}, "mean_interband_ε2_from_800_to_2500_nm": 31}, "ground_state": {"method": "r²SCAN", "program": "dft", "energy_above_hull_meV_per_atom": 32, "magnetic_order": "none"}, "notes_on_the_results": {"notes": ["The free electrons' plasma energy is 5.40 eV (5.9 across c and 4.1 along c). The plasmon is given for light polarised across c, where the crystal conducts best. With the transitions between bands, the lowest plasmon lies at 13.10 eV, where that polarisation's ε₁ rises through zero and ε₂, with the free electrons' part, is 0.98.", "For light polarised across c, the ε₂ of the transitions between bands is already over 1 at 0.3 eV, the lowest energy that is looked at, so no onset is given. A clear window, in which it stays under 1 just above the plasmon, is looked for only where the plasmon lies under 5 eV.", "At 633 nm, by axis, ε is −11 + 17i across c and −4.6 + 16i along c. Depending on the polarisation, it reflects 67% across c and 56% along c, a contrast of 11 points.", "The absorption of a small sphere of it in water has no strong, clear peak between 0.5 and 5 eV, but rises to 83 μm² per μm³ by 5 eV. The sphere's plasmon needs ε₁ near −3.5 and a small ε₂.", "From 1.03 eV to 1.29 eV, ε₁ is negative for one polarisation and positive for another. But to count as hyperbolic it has to be larger in size than ε₂ in both, and no such range is 0.05 eV wide. Within that stretch it comes nearest at 1.16 eV, where ε is −17 + 26i across c and 8.4 + 34i along c.", "The remaining notes are on the crystal's structure and ground state.", "The crystal lies 32 meV per atom above another structure of this formula, one from Alexandria in space group P4/nmm."]}, "run_times": {"this_property": ["r²SCAN single point with independent-particle optics (5 atoms, 576 k-points, 82 bands, k·p interpolation between the k-points): 55 s on 4 vCPUs (Intel Xeon)."]}}